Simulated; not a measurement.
{"formula": "RbPb2YCl8", "space_group": "P2/m", "property": "refractive index and optical absorption", "method": {"name": "r²SCAN+rVV10 by independent particles, moved to HSE06's gap, without excitons, local fields, phonons or spin–orbit coupling", "program": "dft", "known_error": "In our tests on 54 crystals with direct gaps over 1.2 eV, it missed the refractive index measured below the gap by 3% on average, while Abbe numbers were about a quarter too high, and absorption near the edge was often only half the measured."}, "notes": ["If p, d or f levels of Pb form a band edge, spin–orbit coupling mixes them, which can brighten a weak or forbidden transition, though not one that parity forbids, and can shrink the spread between polarisations.", "The onsets share the error of HSE06's gap. In our tests on ten halides of Tl or Pb, HSE06 without spin–orbit coupling missed the measured gap by 0.3 eV on average, either way.", "If this is a halide perovskite, its gap with the coupling is far too narrow: in our tests by 0.5 eV with germanium, and in static cubic cells by 1.1 to 2.1 with tin and 1.5 with lead.", "Coordinates of k are in the reciprocal axes of the conventional cell.", "The remaining notes are on the crystal's structure and ground state.", "The gap of a halide in r²SCAN+rVV10 is typically 25 to 35% too narrow, by our tests.", "With spin–orbit coupling a gap in r²SCAN+rVV10 is usually too narrow, so it needn't be nearer the real one than the gap without."], "caution": "Some of these results are doubtful; see the notes after them.", "values": {"refractive_index_at_long_wavelengths": 1.84, "electronic_permittivity": 3.38, "refractive_index_at_589_nm": 1.88, "refractive_index_at_589_nm_by_polarisation": {"at 32° from c": 1.84, "at 32° from a": 1.9, "along b": 1.91}, "birefringence_at_long_wavelengths": 0.065, "birefringence_at_589_nm": 0.071, "abbe_number": 25, "onset_of_direct_absorption_at_1_per_μm_eV": 4.85, "onset_above_band_gap_eV": 0.46, "onset_of_direct_absorption_at_10_per_μm_eV": 5.12, "direct_absorption_at_589_nm_per_μm": 0, "efficiency_of_an_ideal_solar_cell_0.5_μm_thick_by_direct_absorption_percent": 0.0}, "structure": {"cell": {"a": 6.482, "b": 8.889, "c": 6.628, "beta": 90.58}, "sites": [["Rb", "1a", 0, 0, 0], ["Pb", "2l", 0.5, 0.2502, 0.5], ["Y", "1b", 0, 0.5, 0], ["Cl", "2m", 0.2585, 0, 0.6047], ["Cl", "2n", 0.229, 0.5, 0.6669], ["Cl", "4o", 0.2475, 0.2892, 0.1425]], "relaxed_in": "r²SCAN+rVV10", "starting_structure": "a calculated one from the Alexandria database"}, "ground_state": {"method": "r²SCAN+rVV10", "program": "dft", "energy_above_hull_meV_per_atom": 81, "magnetic_order": "none"}, "notes_on_the_results": {"notes": ["Every transition is moved up by 0.61 eV, which makes the least direct gap 4.38 eV, as in HSE06. That is also its band gap.", "The transition across r²SCAN+rVV10's least direct gap, at the zone-boundary point k = (0.5, 0, 0), is forbidden or nearly so: its Kane energy 2|p|²/m is under 0.01 eV. The first transition at that point whose mean Kane energy is 1 eV or more lies 1.00 eV higher.", "Direct absorption that is under 1 per μm, but can still matter in a thick piece, begins at the least direct gap of 4.38 eV.", "Some polarisation reaches 1 per μm at 4.82 eV, and at 5.14 eV all of them do, a spread of 0.32 eV. The first polarisation lies at 14° from c and the last along b, 90° apart.", "Up to 11 eV, the mean ε₂, smoothed by 0.1 eV, has a peak of 5.6 at 6.7 eV.", "Spin–orbit coupling, which is left out, narrows the least direct gap by 0.56 eV, and may move the onsets by as much."]}, "run_times": {"this_property": ["HSE06 single point with band energies (12 atoms, 16 k-points, bands at 5 k-points): 7 s on 16 vCPUs (AMD EPYC).", "r²SCAN+rVV10 single point with independent-particle optics (12 atoms, 54 k-points, 124 bands, k·p interpolation between the k-points): 2.2 min on 4 vCPUs (Intel Xeon).", "r²SCAN+rVV10 single point with independent-particle optics (12 atoms, 54 k-points, 1 k-point for the optics, 37 empty bands): 63 s on 4 vCPUs (Intel Xeon).", "Together these used 15 vCPU-minutes."]}}